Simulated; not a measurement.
{"formula": "Er2Ru3Ge5", "space_group": "Ibam", "property": "Bader charges", "method": {"name": "r²SCAN, with Bader's analysis of the density", "program": "our DFT code", "known_error": "In our tests on ten compounds of lanthanides with 4f in the core, our DFT code's charge on the lanthanide was 0.03 to 0.08 e higher than VASP's, and no other element's differed by more."}, "notes": ["Sites are numbered by element in the order of the structure's list, and are given only where an element's atoms differ by 0.05 e or more.", "A Bader charge is not an oxidation state: in a salt it's usually smaller, and in an alloy it also counts how the atoms share the space.", "Our own script averages the atoms' charges, and gives any maximum of the density on a bond between two like atoms of a non-metal or metalloid to those atoms.", "Electrons between the atoms, as in an electride, count as an atom's unless the density has a maximum there.", "The remaining notes are on the crystal's structure and ground state.", "Er is calculated as trivalent, with its 4f electrons held in the core, so their moment and levels are left out. Its PAW file is pslibrary's, regenerated with an added f projector that was set by agreement with VASP."], "caution": "The crystal's structure or ground state is in some doubt; see the notes after the results.", "structure": {"cell": {"a": 9.764, "b": 12.407, "c": 5.707}, "sites": [["Er", "8j", 0.2308, 0.3596, 0], ["Ru", "4a", 0, 0, 0.25], ["Ru", "8j", 0.0915, 0.6478, 0], ["Ge", "4b", 0.5, 0, 0.25], ["Ge", "8g", 0, 0.2068, 0.25], ["Ge", "8j", 0.1758, 0.0877, 0]], "relaxed_in": "r²SCAN", "starting_structure": "a calculated one from the Materials Project"}, "values": {"mean_charges_e": {"Er": 1.67, "Ru": -0.76, "Ge": -0.21}, "charges_of_unlike_sites_e": {"Ru1": -0.51, "Ru2": -0.89, "Ge1": -0.09, "Ge2": -0.24, "Ge3": -0.25}, "mean_basin_volumes_Å3": {"Er": 15.6, "Ru": 18.9, "Ge": 17.0}}, "ground_state": {"method": "r²SCAN", "program": "our DFT code", "energy_above_hull_meV_per_atom": 0, "magnetic_order_without_4f_moments": "none"}, "notes_on_the_results": {"notes": ["The remaining notes are on the crystal's structure and ground state.", "Learned potentials relaxed some other structures of this formula and put them higher, and DFT didn't calculate them, so one may still be lower."]}, "run_times": {"this_property": ["Our DFT code, r²SCAN single point with Bader charges (20 atoms, 288 k-points): 36 s on 16 vCPUs (AMD EPYC)."]}}